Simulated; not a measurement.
{"formula": "SmBiW2O9", "space_group": "Pnma", "property": "a lanthanide's 4f levels, the gap with them, and whether a valence holds", "method": {"name": "r²SCAN+U on the 4f shell, starting from the crystal as relaxed in r²SCAN", "program": "our DFT code", "settings": {"U": 5, "valence": 3}, "run_in": "r²SCAN+U, with Sm³⁺ and U = 5 eV", "in_general": "The crystal is recalculated, unmoved, with U on the 4f electrons, their spins usually parallel, without spin–orbit coupling or multiplets. Gaps are mostly too narrow: at U = 5 eV, EuO gets 0.3 eV in its measured cell, against 0.9 measured (Steeneken, arXiv:1203.6771), and less if relaxed without U. Trivalent ions' 4f levels lie too low against anions' states (empty ones by 1.5–2.5 eV in four oxides), widening Ce³⁺'s gaps. Our DFT code or VASP gives the states and their weights on the 4f shell, and our own scripts steer the shell to its valence and read the levels from those weights.", "caveats": ["This method tends to put a trivalent ion's 4f levels too low against an anion's states. At U = 5 eV, measured gaps put that error at 1.5 to 2.5 eV for the empty levels of four oxides. Filled levels seem at least as far off, and the error may be different beside other anions.", "The U of 5 eV was chosen here among published values, partly by the measured gaps of the lanthanides' sesquioxides, which may have included this crystal.", "Our PAW files hold the 4f electrons of Sm in the core, as those of a trivalent ion, so its 4f moments and levels are left out unless a method treats that shell by name."]}, "values": {"band_gap_with_the_4f_electrons_by_r²SCAN+U_in_eV": 2.97, "position_of_the_highest_filled_4f_level_by_r²SCAN+U_in_eV": -3.2, "position_of_the_lowest_empty_4f_level_by_r²SCAN+U_in_eV": 3.0, "whether_the_4f_shell_keeps_its_valence_in_r²SCAN+U": true}, "structure": {"cell": {"a": 32.444, "b": 5.67, "c": 4.005}, "sites": [["Sm", "4c", 0.167, 0.25, 0.2313], ["Bi", "4c", 0.0273, 0.25, 0.8032], ["W", "4c", 0.2938, 0.25, 0.2962], ["W", "4c", 0.422, 0.25, 0.7955], ["O", "4c", 0.24, 0.25, 0.2226], ["O", "4c", 0.2978, 0.25, 0.7402], ["O", "4c", 0.4277, 0.25, 0.2397], ["O", "8d", 0.0284, 0.5228, 0.2332], ["O", "8d", 0.1114, 0.5041, 0.2325], ["O", "8d", 0.1789, 0.0237, 0.7271]], "relaxed_in": "r²SCAN", "starting_structure": "a measured one from the Crystallography Open Database"}, "notes_on_the_results": {"notes": ["4f levels: our DFT code calculated the crystal again in r²SCAN+U, with U − J = 5 eV on Sm's 4f electrons, which are in the valence, without spin–orbit coupling and without moving an atom. It started Sm as Sm³⁺, 4f⁵, with all 4f spins parallel. Its U acts on the neutral atom's orbitals, made orthogonal to their neighbours'.", "The shell keeps that count. Its empty orbitals take 0.11 electrons more, by mixing with the neighbours' states.", "The highest filled 4f level is centred 3.2 eV below the top of the filled states that are less than half 4f, and the lowest empty one 3.0 eV above that top. This method tends to put a trivalent ion's 4f levels too low against an anion's states. At U = 5 eV, measured gaps put that error at 1.5 to 2.5 eV for the empty levels of four oxides. Filled levels seem at least as far off, and the error may be different beside other anions.", "Band gap with the 4f electrons: 2.97 eV, from states that are 0% 4f to states that are 94% 4f.", "The spin moment on Sm, by Hirshfeld's partition, is 5.01 μB, and the net spin moment 5.00 μB per formula unit. By Hund's rules the free ion has an orbital moment too, which is left out here, and which opposes the spin, for J = 5/2 and gJ = 0.71 μB.", "Which orbitals start filled was chosen by a search in PBEsol+U, which doesn't prove that no filling is lower.", "That search and a first r²SCAN+U run were in our DFT code. The final run began from the first one's filling, and was free to descend from it to a nearby lower state.", "Our comparisons with measurement were made on an earlier build, with other PAW data, and haven't been repeated on this one."]}, "run_times": {"this_calculation": ["Our DFT code, r²SCAN+U ground state and band edges, after a search of 4f occupations in PBEsol+U (52 atoms, 18 k-points, spin-polarised): 32 min on 32 vCPUs (Intel Xeon).", "Our DFT code, r²SCAN+U ground state and band edges, from the first run's 4f occupations (52 atoms, 18 k-points, spin-polarised): 6.0 min on 16 vCPUs (Intel Xeon).", "Together these used 19 vCPU-hours."]}}